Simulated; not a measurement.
{"material": "Pbcn W₂C(101) on Pm-3m NiAl(111)", "family": "joints between two conductors", "design": {"substrate": "NiAl", "film": "W2C", "fit": 1}, "method": "One abrupt interface between two stoichiometric slabs in vacuum, at 0 K, with the film strained to the substrate. Indices are on the axes of each space group's standard setting. Each crystal was relaxed beforehand in r²SCAN+rVV10 in VASP. The learned potential PET-MAD ranked its faces and endings, and with D3 chose the arrangement, and but for magnetic metals and some other magnets set the film's thinning and inner displacements and each slab's far face, which DFT holds as they are. r²SCAN+rVV10 in our DFT code (PAW, 480 eV, dipole correction) relaxed up to 6 Å on each side of the interface, and the same atoms of each slab alone, for up to three pairs of endings. The values are those of the pair with the highest work of separation less the cost of its two cuts, which is the potential's less what the bare slabs gain in DFT.", "check_against_measurements": {"summary": "The works were compared with published values for 30 pairs. The 6 pairs of solid elements, whose values rest on estimated surface energies, were 0.27 J/m² off (root mean square), but the 24 of a metal on a carbide, nitride or boride, mostly measured as liquid drops and then raised by 28% (the median by which the solid metals' calculated surface energies exceed their liquids' measured surface tensions), were 1.3 J/m² too high on average, and their differences hardly beat predicting none (1.15 against 1.26 J/m²). The work functions of 41 faces, nearly all of elements, were 0.31 eV off, and 0.11 eV too low on average. Works between other compounds, and the distance, are unchecked. About a fifth of the library was added after this comparison: most of its magnets, ordered alloys and semimetals, every crystal of over 24 atoms, and those with Pr, Nd or a noble gas.", "properties": {"work of separation": {"bar": "missed, with an error in a change of 1.18 J/m², against a bar of 0.45 and 1.44 for predicting no change", "least_change_taken_as_resolved": "1.45 J/m²"}, "contact potential": {"bar": "missed, with an error in a change of 0.41 eV, against a bar of 0.30 and 0.82 for predicting no change", "least_change_taken_as_resolved": "0.45 eV"}}}, "warnings": ["Nothing tests how far the two crystals would react in time, or whether this interface could be grown. Other faces, endings or oxygen contents can give very different values."], "caution": "Some of these results are doubtful; see the notes after them.", "substrate": {"formula": "NiAl", "space_group": "Pm-3m", "lattice_lengths_A": [2.857, 2.857, 2.857], "face": "(111)", "cells_in_the_ending": 1, "outer_planes_before_relaxing": "Ni, Al at 0.8 Å, Ni at 1.6 Å, Al at 2.5 Å", "on_the_relaxed_bare_face": "each element's outermost atom lies at a depth of 0.0 Å for Ni and 0.5 Å for Al", "bare_work_function_eV": 4.42}, "film": {"formula": "W2C", "space_group": "Pbcn", "lattice_lengths_A": [4.705, 6.063, 5.194], "face": "(101)", "cells_in_the_ending": 1, "outer_planes_before_relaxing": "W, W₂ at 1.2 Å, WC₂ at 1.5 Å, W at 1.7 Å (the cut goes through a plane of W₂, and leaves it partly filled, with W)", "on_the_relaxed_bare_face": "each element's outermost atom lies at a depth of 0.0 Å for W and 0.7 Å for C", "note": "The lattice lengths are the unstrained crystal's, and the bare levels the strained film's.", "bare_work_function_eV": 4.28}, "fit": "2 cells of W₂C(101) on 6 of NiAl(111), with [10-1] along [1-21], in 84.8 Å² and 168 atoms; the film is strained by +0.0% and −0.1% in the plane and +0.2% along its normal", "values": {"work_of_separation_J_per_m2": 4.68, "shortest_distance_across_A": 1.99, "contact_potential_eV": -0.14}, "standard_errors": {}, "definitions": {"work_of_separation_J_per_m2": "The energy to part the interface into two relaxed slabs, with the film still strained.", "shortest_distance_across_A": "The shortest distance between an atom of the substrate and one of the film.", "contact_potential_eV": "The film's work function less the substrate's, on the bare faces that join."}, "search": ["the learned potential PET-MAD, with D3's dispersion, relaxed 96 placings of 6 pairs of endings, and has a work of separation of 4.89 J/m² for this one", "NiAl ends, before relaxing and in one cell of its face, in Ni, Al at 0.8 Å, Ni at 1.6 Å, Al at 2.5 Å", "W₂C ends, before relaxing and in one cell of its face, in W, W₂ at 1.2 Å, WC₂ at 1.5 Å, W at 1.7 Å (the cut goes through a plane of W₂, and leaves it partly filled, with W)"], "other_endings": ["in the same DFT with W₂C ending in W₂, WC₂ at 0.4 Å, W at 0.6 Å, W₂ at 1.8 Å, which ranks 0.36 J/m² behind: contact potential +0.12 eV and work of separation 4.24 J/m², with a bare work function of 4.54 eV for W₂C and C–Ni nearest across (its joined cell's furthest atom, of Ni, moved 1.02 Å)", "in the same DFT with NiAl ending in Al, Ni at 0.8 Å, Al at 1.6 Å, Ni at 2.5 Å, which ranks 0.56 J/m² behind: contact potential +0.01 eV and work of separation 4.11 J/m², with a bare work function of 4.27 eV for NiAl and C–Al nearest across (its joined cell's furthest atom, of Al, moved 2.06 Å; less sure, for a rearranged joined cell)"], "bonding": "shortest distance across 1.99 Å (C–Ni, the film's atom first); contacts within 1.17 times their covalent radii and 0.7 Å of both atoms' shortest: C–Ni 5.9 per nm² at 1.99–2.18 Å, W–Ni 20.0 per nm² at 2.43–3.27 Å, W–Al 16.5 per nm² at 2.62–3.20 Å", "structure": {"cell_A": [[0.0, 6.999, 0.0], [-12.122, 0.0, 0.0], [0.0, 0.0, 38.4]], "symbols": "Al Ni Al Ni Al Ni Al Ni Al Ni Al Ni Al Ni Al Ni Al Ni Al Ni Al Ni Al Ni Al Ni Al Ni Al Ni Al Ni Al Ni Al Ni Al Ni Al Ni Al Ni Al Ni Al Ni Al Ni Al Ni Al Ni Al Ni Al Ni Al Ni Al Ni Al Ni Al Ni Al Ni Al Ni Al Ni Al Ni Al Ni Al Ni Al Ni Al Ni Al Ni Al Ni W C C W W W W C C W W W W C C W W W W C C W W W W C C W W W W C C W W W W C C W W W W C C W W W W C C W W W W C C W W W W C C W W W W C C W W W W C C W W W W C C W W W", "substrate_atoms": 84, "positions_from_the_learned_potential_A": [[-6.06, 1.17, 7.64], [-8.08, 7.0, 8.45], [-8.09, 2.33, 9.14], [-6.07, 1.16, 10.08], [-8.08, 7.0, 10.87], [-8.08, 2.33, 11.69], [-6.06, 1.16, 12.52], [-8.09, 0.02, 13.36], [-8.09, 2.35, 14.24], [-6.08, 1.15, 14.92], [-8.08, 0.02, 15.85], [-8.06, 2.42, 16.91], [-6.01, 1.16, 17.32], [-8.2, 0.04, 18.28], [-8.09, 4.66, 7.64], [-10.1, 3.5, 8.45], [-10.11, 5.83, 9.14], [-8.09, 4.66, 10.08], [-10.1, 3.5, 10.87], [-10.1, 5.83, 11.69], [-8.08, 4.66, 12.52], [-10.1, 3.5, 13.35], [-10.09, 5.83, 14.18], [-8.08, 4.67, 15.07], [-10.09, 3.52, 15.82], [-10.04, 5.8, 16.67], [-8.04, 4.6, 18.02], [-10.34, 3.63, 18.2], [-2.02, 1.17, 7.64], [-4.04, 7.0, 8.45], [-4.04, 2.33, 9.14], [-2.02, 1.16, 10.08], [-4.04, 7.0, 10.87], [-4.04, 2.33, 11.69], [-2.02, 1.16, 12.52], [-4.05, 7.0, 13.27], [-4.03, 2.32, 14.16], [-1.97, 1.18, 15.01], [-4.07, 6.99, 15.62], [-3.95, 2.31, 16.65], [-1.87, 1.15, 17.47], [-3.87, 7.0, 17.86], [-4.04, 4.66, 7.64], [-6.06, 3.5, 8.45], [-6.06, 5.83, 9.14], [-4.04, 4.66, 10.08], [-6.06, 3.5, 10.87], [-6.06, 5.83, 11.69], [-4.04, 4.66, 12.52], [-6.07, 3.49, 13.37], [-6.08, 5.81, 14.16], [-4.03, 4.63, 14.95], [-6.05, 3.47, 15.82], [-6.06, 5.78, 16.65], [-3.9, 4.65, 17.45], [-5.84, 3.48, 18.19], [-10.11, 1.17, 7.64], [-0.0, 7.0, 8.45], [-0.0, 2.33, 9.14], [-10.11, 1.16, 10.08], [-0.0, 7.0, 10.87], [-0.0, 2.33, 11.69], [-10.1, 1.16, 12.52], [-12.11, 6.99, 13.35], [-12.12, 2.34, 14.16], [-10.12, 1.17, 14.96], [-12.07, 6.98, 15.88], [-0.03, 2.39, 16.6], [-10.14, 1.31, 17.37], [-1.78, 6.14, 18.94], [-0.0, 4.66, 7.64], [-2.02, 3.5, 8.45], [-2.02, 5.83, 9.14], [-0.0, 4.66, 10.08], [-2.02, 3.5, 10.87], [-2.02, 5.83, 11.69], [-0.0, 4.66, 12.52], [-2.02, 3.48, 13.32], [-2.02, 5.83, 14.09], [-0.03, 4.69, 14.98], [-2.03, 3.5, 15.8], [-2.06, 5.87, 16.42], [-0.25, 4.67, 17.43], [-2.04, 3.4, 18.41], [-9.62, 6.87, 30.54], [-10.96, 5.38, 30.76], [-9.49, 1.91, 30.6], [-9.57, 3.9, 30.2], [-0.29, 4.15, 30.05], [-11.15, 1.9, 29.15], [-2.0, 1.81, 29.01], [-0.48, 0.42, 28.94], [-2.01, 3.91, 28.81], [-2.01, 6.04, 28.63], [-11.12, 6.02, 28.6], [-0.49, 3.76, 27.38], [-9.59, 3.75, 27.33], [-11.11, 2.31, 27.1], [-9.56, 5.83, 27.11], [-9.56, 0.91, 26.83], [-0.47, 0.86, 26.76], [-11.09, 5.71, 25.64], [-2.0, 5.67, 25.61], [-0.47, 4.25, 25.34], [-2.03, 0.75, 25.34], [-2.0, 2.83, 25.07], [-11.09, 2.8, 25.04], [-0.51, 0.64, 23.86], [-9.58, 0.59, 23.87], [-11.15, 6.18, 23.61], [-9.58, 2.68, 23.61], [-9.6, 4.77, 23.37], [-0.5, 4.72, 23.22], [-11.11, 2.57, 22.14], [-2.02, 2.52, 22.02], [-0.49, 1.12, 21.77], [-2.01, 4.61, 21.73], [-2.06, 6.7, 21.49], [-11.07, 6.71, 21.58], [-0.39, 4.45, 20.3], [-9.61, 4.52, 20.52], [-11.02, 3.04, 19.98], [-9.39, 6.55, 20.04], [-9.46, 1.65, 19.96], [-0.36, 1.59, 19.72], [-11.08, 6.4, 18.9], [-3.56, 6.87, 30.54], [-4.9, 5.38, 30.76], [-3.43, 1.91, 30.6], [-3.51, 3.9, 30.2], [-6.35, 4.15, 30.05], [-5.09, 1.9, 29.15], [-8.06, 1.81, 29.01], [-6.55, 0.42, 28.94], [-8.07, 3.91, 28.81], [-8.07, 6.04, 28.63], [-5.06, 6.02, 28.6], [-6.55, 3.76, 27.38], [-3.52, 3.75, 27.33], [-5.05, 2.31, 27.1], [-3.5, 5.83, 27.11], [-3.49, 0.91, 26.83], [-6.53, 0.86, 26.76], [-5.03, 5.71, 25.64], [-8.06, 5.67, 25.61], [-6.53, 4.25, 25.34], [-8.09, 0.75, 25.34], [-8.06, 2.83, 25.07], [-5.03, 2.8, 25.04], [-6.53, 0.63, 23.93], [-3.49, 0.6, 23.83], [-5.03, 6.17, 23.61], [-3.47, 2.69, 23.58], [-3.48, 4.77, 23.28], [-6.51, 4.72, 23.31], [-5.0, 2.53, 22.15], [-8.09, 2.5, 22.18], [-6.52, 1.12, 21.9], [-8.09, 4.62, 21.93], [-8.07, 6.69, 21.6], [-5.0, 6.68, 21.57], [-6.58, 4.28, 20.55], [-3.6, 4.42, 20.34], [-5.05, 2.92, 19.97], [-3.59, 6.47, 19.86], [-3.47, 1.57, 19.8], [-6.64, 1.56, 19.88], [-5.75, 6.17, 19.12]], "relaxed_positions_A": [[-6.06, 1.17, 7.64], [-8.08, 7.0, 8.45], [-8.09, 2.33, 9.14], [-6.07, 1.16, 10.08], [-8.08, 7.0, 10.87], [-8.08, 2.33, 11.69], [-6.06, 1.16, 12.52], [-8.09, 0.02, 13.4], [-8.09, 2.37, 14.25], [-6.09, 1.17, 14.93], [-8.08, 0.03, 15.91], [-8.05, 2.44, 16.85], [-6.02, 1.18, 17.37], [-8.2, 0.03, 18.36], [-8.09, 4.66, 7.64], [-10.1, 3.5, 8.45], [-10.11, 5.83, 9.14], [-8.09, 4.66, 10.08], [-10.1, 3.5, 10.87], [-10.1, 5.83, 11.69], [-8.08, 4.66, 12.52], [-10.1, 3.52, 13.38], [-10.08, 5.83, 14.2], [-8.06, 4.69, 15.12], [-10.09, 3.53, 15.85], [-10.05, 5.8, 16.71], [-8.03, 4.57, 18.09], [-10.36, 3.6, 18.26], [-2.02, 1.17, 7.64], [-4.04, 7.0, 8.45], [-4.04, 2.33, 9.14], [-2.02, 1.16, 10.08], [-4.04, 7.0, 10.87], [-4.04, 2.33, 11.69], [-2.02, 1.16, 12.52], [-4.06, 7.0, 13.29], [-4.03, 2.33, 14.18], [-1.96, 1.18, 15.02], [-4.07, 7.01, 15.64], [-3.95, 2.32, 16.69], [-1.87, 1.17, 17.51], [-3.87, 7.01, 17.88], [-4.04, 4.66, 7.64], [-6.06, 3.5, 8.45], [-6.06, 5.83, 9.14], [-4.04, 4.66, 10.08], [-6.06, 3.5, 10.87], [-6.06, 5.83, 11.69], [-4.04, 4.66, 12.52], [-6.06, 3.5, 13.4], [-6.08, 5.82, 14.17], [-4.02, 4.64, 14.96], [-6.03, 3.49, 15.86], [-6.05, 5.8, 16.68], [-3.88, 4.66, 17.47], [-5.79, 3.47, 18.27], [-10.11, 1.17, 7.64], [-0.0, 7.0, 8.45], [-0.0, 2.33, 9.14], [-10.11, 1.16, 10.08], [-0.0, 7.0, 10.87], [-0.0, 2.33, 11.69], [-10.1, 1.16, 12.52], [-12.1, 7.0, 13.39], [-12.11, 2.35, 14.18], [-10.11, 1.17, 14.97], [-12.06, 6.99, 15.92], [-0.01, 2.38, 16.63], [-10.1, 1.3, 17.4], [-1.77, 6.16, 18.97], [-0.0, 4.66, 7.64], [-2.02, 3.5, 8.45], [-2.02, 5.83, 9.14], [-0.0, 4.66, 10.08], [-2.02, 3.5, 10.87], [-2.02, 5.83, 11.69], [-0.0, 4.66, 12.52], [-2.02, 3.47, 13.35], [-2.01, 5.84, 14.09], [-0.02, 4.69, 14.99], [-2.02, 3.49, 15.83], [-2.06, 5.88, 16.43], [-0.25, 4.64, 17.46], [-2.05, 3.4, 18.54], [-9.64, 6.93, 30.6], [-10.98, 5.43, 30.82], [-9.51, 1.96, 30.67], [-9.59, 3.95, 30.26], [-0.31, 4.2, 30.11], [-11.17, 1.95, 29.21], [-2.02, 1.86, 29.08], [-0.51, 0.48, 29.0], [-2.03, 3.96, 28.88], [-2.03, 6.09, 28.69], [-11.14, 6.07, 28.66], [-0.51, 3.81, 27.45], [-9.61, 3.81, 27.39], [-11.13, 2.36, 27.16], [-9.58, 5.88, 27.17], [-9.58, 0.96, 26.89], [-0.49, 0.91, 26.82], [-11.11, 5.76, 25.7], [-2.02, 5.72, 25.67], [-0.49, 4.3, 25.4], [-2.05, 0.8, 25.4], [-2.02, 2.88, 25.13], [-11.11, 2.85, 25.1], [-0.53, 0.67, 23.91], [-9.6, 0.62, 23.95], [-11.17, 6.2, 23.65], [-9.61, 2.7, 23.67], [-9.63, 4.79, 23.4], [-0.53, 4.74, 23.29], [-11.13, 2.59, 22.18], [-2.06, 2.53, 22.13], [-0.53, 1.13, 21.82], [-2.02, 4.63, 21.76], [-2.11, 6.74, 21.5], [-11.08, 6.74, 21.64], [-0.41, 4.49, 20.36], [-9.62, 4.53, 20.57], [-11.06, 3.05, 20.04], [-9.45, 6.55, 20.08], [-9.5, 1.64, 20.01], [-0.39, 1.59, 19.78], [-11.15, 6.42, 18.94], [-3.58, 6.93, 30.6], [-4.92, 5.43, 30.82], [-3.45, 1.96, 30.67], [-3.53, 3.95, 30.26], [-6.37, 4.2, 30.11], [-5.11, 1.95, 29.21], [-8.08, 1.86, 29.08], [-6.57, 0.48, 29.0], [-8.09, 3.96, 28.88], [-8.09, 6.09, 28.69], [-5.08, 6.07, 28.66], [-6.58, 3.81, 27.45], [-3.55, 3.81, 27.39], [-5.07, 2.36, 27.16], [-3.52, 5.88, 27.17], [-3.52, 0.96, 26.89], [-6.55, 0.91, 26.82], [-5.05, 5.76, 25.7], [-8.08, 5.72, 25.67], [-6.55, 4.3, 25.4], [-8.11, 0.8, 25.4], [-8.08, 2.88, 25.13], [-5.05, 2.85, 25.1], [-6.56, 0.65, 23.98], [-3.52, 0.63, 23.93], [-5.05, 6.19, 23.67], [-3.5, 2.73, 23.65], [-3.49, 4.81, 23.32], [-6.52, 4.74, 23.35], [-5.02, 2.58, 22.21], [-8.12, 2.53, 22.25], [-6.54, 1.16, 21.96], [-8.11, 4.63, 22.0], [-8.08, 6.71, 21.63], [-5.01, 6.73, 21.63], [-6.64, 4.32, 20.57], [-3.62, 4.42, 20.41], [-5.1, 2.95, 20.06], [-3.62, 6.47, 19.87], [-3.53, 1.59, 19.81], [-6.66, 1.55, 19.95], [-5.75, 6.18, 19.18]], "largest_force_eV_per_A": 0.076}, "notes_on_the_results": {"warnings": ["The joined cell has rearranged, moving an atom of Ni in NiAl by 2.1 Å, and another search could end elsewhere."]}, "run_times": ["structure search with the learned potential PET-MAD and D3 (168 atoms): 358 s on 16 vCPUs (Intel Xeon).", "r²SCAN+rVV10 relaxation of a slab in our DFT code, 7 runs (84 to 168 atoms): 60 to 1,208 s each on 16 vCPUs (AMD EPYC).", "r²SCAN+rVV10 single point of a slab in our DFT code, 3 runs (168 atoms): 275 to 399 s each on 60 vCPUs (AMD EPYC, Intel Xeon).", "r²SCAN+rVV10 single point of a slab in our DFT code, 4 runs (84 atoms): 69 to 236 s each on 16 vCPUs (AMD EPYC, Intel Xeon)."]}